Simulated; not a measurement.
{"formula": "Mn3Pd4Ge", "space_group": "I4/mmm", "property": "optical response and colour of a metal", "method": {"name": "r²SCAN", "program": "dft", "known_error": "In our tests on 21 metals, its reflectance near 633 nm missed the measured one by 4 percentage points in the median, but by 19 to 28 in copper, TiN and AuAl₂, and in an earlier test by 38 in VN."}, "notes": ["The spectrum is that of independent particles, without local fields or spin–orbit coupling. The free electrons' damping isn't calculated, but taken as 0.1 eV. The transitions between bands are smeared by 0.1 eV, and their lifetimes, which would smooth peaks and dips, are left out.", "A reflectance is a flat surface's at normal incidence, and the colour is that of its mirror reflection in daylight. They and ε are means over polarisations. The film is free-standing and has that mean ε, and the sunlight is AM1.5G. The sphere is far smaller than the wavelength, and a value for a range is a mean over photon energy.", "These are the figures of the magnetic order that is given, and can change much with that order. The plasma energy and colour can be far off if the moments are false. Its magnetic order, with its orbitals, has less symmetry than the structure, and so adds to any difference between polarisations. Domains, or warmth, would average that part out.", "The lowest plasmon is taken as the first energy at which ε₁ rises through zero with an ε₂ under 2, or under 5 if that zero is sharp.", "The remaining notes are on the crystal's structure and ground state.", "r²SCAN can give a metal moments that are too large, or that the real one lacks, and can choose the wrong order.", "r²SCAN's large moments on Mn made several metals' volumes over 5% too large in our tests."], "caution": "The crystal's structure or ground state is in some doubt; see the notes after the results.", "values": {"unscreened_plasma_energy_of_free_electrons_eV": 3.42, "least_unscreened_plasma_energy_over_polarisations_eV": 3.17, "polarisation_of_plasmon_and_onset": "across c", "lowest_plasmon_eV": null, "interband_onset_eV": null, "reflectance_percent": {"450 nm": 55, "550 nm": 54, "633 nm": 57, "650 nm": 58}, "permittivity_at_633_nm": {"ε1": -1.1, "ε2": 23}, "interband_ε2": {"0.5 eV": 35, "0.75 eV": 45, "1 eV": 39, "1.25 eV": 40, "1.5 eV": 30, "2 eV": 22, "3 eV": 15, "5 eV": 7.0}, "plasmonic_quality_−ε1/ε2_at_633_nm": 0.05, "colour_CIELAB": {"L*": 79, "a*": 2, "b*": -1, "C*": 2}, "sunlight_absorbed_by_an_opaque_piece_percent": 42, "daylight_through_a_10_nm_film_percent": 21, "width_of_hyperbolic_range_eV": 0.0, "absorption_of_a_small_sphere_in_water_um2_per_um3": {"400 to 700 nm": 13, "700 to 1350 nm": 4.3}, "mean_interband_ε2_from_800_to_2500_nm": 39}, "structure": {"cell": {"a": 4.041, "c": 14.493}, "sites": [["Mn", "2a", 0, 0, 0], ["Mn", "4e", 0, 0, 0.25], ["Pd", "8g", 0, 0.5, 0.123], ["Ge", "2b", 0, 0, 0.5]], "relaxed_in": "r²SCAN", "starting_structure": "a calculated one from the Alexandria database"}, "ground_state": {"method": "r²SCAN", "program": "dft", "energy_above_hull_meV_per_atom": 37, "magnetic_order": "ferrimagnetic", "kind_of_order_is_decided_in_this_method": false}, "notes_on_the_results": {"notes": ["The free electrons' plasma energy is 3.42 eV (3.5 across c and 3.2 along c). The plasmon is given for light polarised across c, where the crystal conducts best. That polarisation's ε₁ first rises through zero at 0.55 eV, but with an ε₂ of 41 that is too damped to count as a plasmon. That polarisation has no plasmon up to 24 eV.", "Up to 8 eV, the mean ε₂ of the transitions between bands has a local peak of 44 at 0.8 eV. For light polarised across c, the ε₂ of the transitions between bands is already over 1 at 0.3 eV, the lowest energy that is looked at, so no onset is given.", "At 633 nm, by axis, ε is 1.8 + 22i across c and −7.0 + 26i along c. Depending on the polarisation, it reflects 54% across c and 63% along c, a contrast of 9 points.", "The absorption of a small sphere of it in water has no strong, clear peak between 0.5 and 5 eV, but rises to 72 μm² per μm³ by 5 eV. The sphere's plasmon needs ε₁ near −3.5 and a small ε₂.", "From 1.32 eV to 2.51 eV, ε₁ is negative for one polarisation and positive for another, and that is the widest of several such stretches. But to count as hyperbolic it has to be larger in size than ε₂ in both, and no such range is 0.05 eV wide. Within that stretch it comes nearest at 1.64 eV, where ε is 6.9 + 23i across c and −9.9 + 35i along c.", "The remaining notes are on the crystal's structure and ground state.", "The magnetic order is undecided, since most of the net moment is that of Mn spins, alone or in chains or layers, on which the other spins' couplings largely cancel, and no order was obtained that differs only in that these alternate.", "In its magnetic order, a distortion shifts atoms by up to 0.03 Å, which is averaged out in the structure that is given."]}, "run_times": {"this_property": ["r²SCAN single point with independent-particle optics (8 atoms, 784 k-points, 392-point k-mesh for the optics, 141 bands, k·p interpolation between the k-points, spin-polarised): 4.5 min on 4 vCPUs (Intel Xeon)."]}}